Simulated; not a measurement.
{"formula": "Ag2IBr", "space_group": "I-42d", "property": "refractive index and optical absorption", "method": {"name": "r²SCAN+rVV10 by independent particles, moved to HSE06's gap, without excitons, local fields, phonons or spin–orbit coupling", "program": "dft", "known_error": "In our tests on 54 crystals with direct gaps over 1.2 eV, it missed the refractive index measured below the gap by 3% on average, while Abbe numbers were about a quarter too high, and absorption near the edge was often only half the measured."}, "notes": ["The onsets share the error of HSE06's gap. In our tests on 80 compounds of Cu or Ag, HSE06 missed the measured gap by 0.35 eV on average, and was usually too narrow.", "The remaining notes are on the crystal's structure and ground state.", "r²SCAN+rVV10 puts Cu's and Ag's filled d levels too high, so such a compound's gap is typically 1 to 2 eV too narrow, and can close.", "With spin–orbit coupling a gap in r²SCAN+rVV10 is usually too narrow, so it needn't be nearer the real one than the gap without."], "caution": "Some of these results are doubtful; see the notes after them.", "values": {"refractive_index_at_long_wavelengths": 2.07, "electronic_permittivity": 4.29, "refractive_index_at_589_nm": 2.19, "refractive_index_at_589_nm_by_polarisation": {"across c": 2.19, "along c": 2.2}, "birefringence_at_long_wavelengths": 0.012, "birefringence_at_589_nm": 0.013, "abbe_number": null, "onset_of_direct_absorption_at_1_per_μm_eV": 2.45, "onset_above_band_gap_eV": 0.02, "onset_of_direct_absorption_at_10_per_μm_eV": 3.96, "direct_absorption_at_589_nm_per_μm": 0, "efficiency_of_an_ideal_solar_cell_0.5_μm_thick_by_direct_absorption_percent": 13.3}, "structure": {"cell": {"a": 6.302, "c": 12.904}, "sites": [["Ag", "8d", 0.2653, 0.25, 0.125], ["I", "4a", 0, 0, 0], ["Br", "4b", 0, 0, 0.5]], "relaxed_in": "r²SCAN+rVV10", "starting_structure": "a calculated one from the Alexandria database"}, "ground_state": {"method": "r²SCAN+rVV10", "program": "dft", "energy_above_hull_meV_per_atom": 49, "magnetic_order": "none"}, "notes_on_the_results": {"notes": ["Every transition is moved up by 0.85 eV, which makes the least direct gap 2.43 eV, as in HSE06. That is also its band gap.", "The transition across r²SCAN+rVV10's least direct gap, at Γ, is allowed: its Kane energy 2|p|²/m is 4.64 eV, as a mean over polarisations (4.6 across c and 4.7 along c). That is summed over the 3 transitions within about 0.03 eV of the lowest.", "The polarisations' onsets lie close together: their spread, from where one reaches 1 per μm to where all do, is 0.01 eV.", "Up to 9 eV, the mean ε₂, smoothed by 0.1 eV, has a peak of 7.2 at 8.4 eV.", "The mean index rises by 0.1597 from 656 to 486 nm, for an Abbe number of 7.5, which doesn't count, since the crystal absorbs at or near those wavelengths.", "Sunlight (AM1.5G) offers 7.2 mA/cm² above the band gap of 2.43 eV, of which a film 500 nm thick on a mirror, with no reflection at its front, absorbs 6.8. With only the radiative loss of a perfect absorber with that gap, a film's efficiency would be 13.3%.", "Spin–orbit coupling, which is left out, narrows the least direct gap by 0.20 eV, and may move the onsets by as much."]}, "run_times": {"this_property": ["HSE06 single point with band energies (8 atoms, 32 k-points, bands at 1 k-point): 25 s on 16 vCPUs (Intel Xeon).", "r²SCAN+rVV10 single point with independent-particle optics (8 atoms, 75 k-points, 107 bands, k·p interpolation between the k-points): 56 s on 4 vCPUs (Intel Xeon).", "r²SCAN+rVV10 single point with independent-particle optics (8 atoms, 75 k-points, 1 k-point for the optics, 17 empty bands): 45 s on 4 vCPUs (Intel Xeon).", "Together these used 13 vCPU-minutes."]}}